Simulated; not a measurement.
{"formula": "Sr2IrSn2", "space_group": "C2/m", "property": "Mössbauer parameters", "of": {"nucleus": "193Ir"}, "method": {"name": "r²SCAN", "program": "dft", "known_error": "These runs use's own PAW data, which differ from the ground state's."}, "notes": ["Spin–orbit coupling is left out, which can move the gradients at and beside Ir and Sn. In our tests it moved some heavy elements' by next to nothing, and Bi's in Bi₂Se₃ by over half."], "values": {"sites": {"Ir": {"isomer_shift_mm_per_s": 0.1, "quadrupole_splitting_mm_per_s": 2.62, "Vzz_1e21_V_per_m2": 16.9, "asymmetry": 0.1, "Vzz_axis": "at 88° to its shortest bond (to Sn)"}}}, "structure": {"cell": {"a": 11.796, "b": 4.713, "c": 11.554, "beta": 116.97}, "sites": [["Sr", "4i", 0.0075, 0, 0.1657], ["Sr", "4i", 0.1882, 0, 0.6134], ["Ir", "4i", 0.2844, 0, 0.1611], ["Sn", "4i", 0.3172, 0, 0.94], ["Sn", "4i", 0.49, 0, 0.6252]], "relaxed_in": "r²SCAN", "starting_structure": "a calculated one from the Alexandria database"}, "ground_state": {"method": "r²SCAN", "program": "dft", "energy_above_hull_meV_per_atom": 29, "magnetic_order": "none"}, "notes_on_the_results": {"notes": ["The parameters are for atoms at rest. Velocities are for the γ ray of 73 keV. The splitting has the sign of eQVzz, for the ground level's tabulated quadrupole moment Q of +751 mb (Stone, IAEA, INDC(NDS)-0833, 2021).", "By Löwdin's projections in the DFT code, Ir's d orbitals hold 8.23 electrons, and dxy + dx²−y² − (dxz + dyz)/2 − dz² is −0.10, with z along the axis of Vzz. These counts move charge from anions to cations, so they compare only between sites with like neighbours, and to about 0.03 electron. A positive imbalance makes Vzz more positive, but uneven p orbitals, which aren't counted, often outweigh it.", "The isomer shift is against Ir metal, from the density at the nucleus by a straight line that is fitted to the measured shifts of 7 sites. So few sites make the known error itself unsure, and five of them are complex ions, which we calculated in salts of our own choice."]}, "run_times": {"this_property": ["r²SCAN single point with electric field gradients (10 atoms, 1,512 k-points): 1.8 min on 16 vCPUs (Intel Xeon).", "r²SCAN single point with electric field gradients on a coarser k-mesh as a check (10 atoms, 800 k-points): 3.2 min on 4 vCPUs (Intel Xeon).", "r²SCAN single point (10 atoms, 384 k-points): 21 s on 16 vCPUs (AMD EPYC).", "Together these used 47 vCPU-minutes."]}}